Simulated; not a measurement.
{"conductor": "W (bcc)", "boundary": "Σ97 (5 5 12)[1-10] symmetric tilt boundary", "disorientation_deg": 60.7, "series": ["The resistance of grain boundaries in W (bcc): symmetric tilt about [1-10]", "The resistance of the Σ97 (5 5 12)[1-10] symmetric tilt boundary in cubic conductors"], "method": "Landauer transmission at zero bias between two semi-infinite perfect crystals, from plane-wave PAW DFT in our DFT code, in r²SCAN, PBEsol, LAK (the meta-GGA of Lebeda, Aschebrock and Kümmel) and PBEsol+SOC (with spin–orbit coupling), all on one structure. The junction's potential comes from a slab of 240 atoms, with about 15 Å or more of each crystal, k-points that span 38 Å or more, a Gaussian smearing of 0.1 eV and no search for lower electronic states. Each crystal's potential comes from a bulk run of its own. The plane waves fade out smoothly around 330 eV in r²SCAN, 330 eV in PBEsol, 570 eV in LAK and 330 eV in PBEsol+SOC. The conductance per area, G, is averaged over the electrons' energies at 300 K, with the atoms at rest, and is summed over 364 inequivalent k-points in r²SCAN, which the program refined. With G₁ and G₂ the perfect crystals' ballistic conductances, the specific resistance is 1/G − (1/G₁ + 1/G₂)/2, a formula that takes the arriving electrons' directions to be randomised. 1 fΩ m² is 10⁻¹⁵ Ω m². In r²SCAN, PBEsol, LAK and PBEsol+SOC we left out the program's second self-consistent run, at 300 K and on refined k-points.", "structure_found_by": "The clean boundary is flat, ordered and at 0 K. 1,416 trials on interatomic potentials, ranked by the learned potential PET-MAD, proposed its forms. r²SCAN relaxed the best in a periodic bicrystal, whose boundaries are about 13 Å apart, and this is the lowest that ended soundly, or the simplest that ties with it. It was then set between two perfect crystals at r²SCAN's lattice, which were held at the offset of that bicrystal's grains, and r²SCAN relaxed the 25 Å between them again, in a slab with about 7 Å or more of each.", "tests": "On 15 ordered grain boundaries in 11 conductors, 25 Å of each crystal in the slab changed the resistance by at most 0.5%. Relaxing a region about 10 Å thicker around each of those boundaries changed its resistance by at most 2%. As a second code, SIESTA with TBtrans repeated 200 of our smaller ordered boundaries in PBEsol, on the same structures and by the same formula. Of those, 95 had a guest, and 183 were drawn at random. It gave no result on 2 more. Our DFT code's whole resistance differed from SIESTA's by a median 1.3%, and by at most 20%.", "lab_check": "This method missed its lab check. As a share of what measured polycrystals show for each boundary crossed, which is itself uncertain by up to twofold, the median resistance of clean coincidence boundaries was about 90% in Al, 20% in Cu and 20% in Ni. Against less certain measurements it was about 50% in Au and 80% in Mo. Aluminium's coherent twin resisted 9 times as much as in its one measurement, in each of two programs. Earlier studies by this method missed too, as real boundaries in bulk metals resisted more than the calculated ones.", "results": {"r²SCAN": {"specific_resistance_fOhm_m2": 1.18, "conductance_per_fOhm_m2": 0.4222, "perfect_crystal's_ballistic_conductance_per_fOhm_m2": 0.844, "percent_of_channels_reflected": 50.0, "program's_estimate_of_the_k_sum's_error_in_the_conductance_percent": 0.9}, "PBEsol": {"specific_resistance_fOhm_m2": 1.07, "conductance_per_fOhm_m2": 0.4654, "perfect_crystal's_ballistic_conductance_per_fOhm_m2": 0.928, "percent_of_channels_reflected": 49.9, "program's_estimate_of_the_k_sum's_error_in_the_conductance_percent": 0.9}, "LAK": {"specific_resistance_fOhm_m2": 1.41, "conductance_per_fOhm_m2": 0.3617, "perfect_crystal's_ballistic_conductance_per_fOhm_m2": 0.738, "percent_of_channels_reflected": 51.0, "program's_estimate_of_the_k_sum's_error_in_the_conductance_percent": 0.9}, "PBEsol+SOC": {"specific_resistance_fOhm_m2": 1.38, "conductance_per_fOhm_m2": 0.3781, "perfect_crystal's_ballistic_conductance_per_fOhm_m2": 0.79, "percent_of_channels_reflected": 52.2, "program's_estimate_of_the_k_sum's_error_in_the_conductance_percent": 0.8}}, "range_across_methods_as_percent_of_their_mean": 26.8, "resistivity_that_one_such_boundary_across_a_line_every_10_nm_would_add_uOhm_cm": {"r²SCAN": 11.8, "PBEsol": 10.7, "LAK": 14.1, "PBEsol+SOC": 13.8}, "copper_calculated_likewise": {"boundary": "Σ5 (210)[001] symmetric tilt boundary", "specific_resistance_fOhm_m2": {"r²SCAN": 0.142, "PBEsol": 0.14, "LAK": 0.146}, "this_boundary's_over_that": {"r²SCAN": 8.3, "PBEsol": 7.6, "LAK": 9.7}}, "the_boundary": {"about": "In r²SCAN, for the clean boundary in the periodic bicrystal. A bond joins atoms within 3.83 Å. An atom is disturbed if its neighbours lie, as a root mean square, over a tenth of the shortest bond from their places in either grain.", "lattice_constants_A": [3.169, 3.169, 3.169], "energy_J_m2": 2.148, "excess_volume_A3_per_A2": 0.25, "repeat's_area_A2": 69.9, "the_boundary's_plane_is": "a mirror", "disturbed_atoms_per_nm2": 31.5, "net_bonds_missing_per_nm2": 8.6, "shortest_distances_A": {"bicrystal": {"W–W": 2.5}, "bulk": {"W–W": 2.74}}}, "its_electrons": {"method": "r²SCAN", "percent_reflected_at_0.15_eV_below_the_Fermi_level_at_it_and_0.15_eV_above": [48, 50, 52], "least_and_most_Bader_charge_e": {"between_the_crystals": {"W": [-0.22, 0.29]}, "in_the_lower_crystal": {"W": 0.01}}}, "structure": {"repeat_in_the_plane_A": [[4.4816, 0.0, 0.0], [-2.2408, 15.6055, 0.0]], "lower_crystal": {"fills_the_heights_below_A": 0.579, "vectors_A": [[-4.4816, 0.0, 0.0], [-2.2408, -15.6055, 0.0], [0.0, -2.735, 0.2275]], "atoms_A": [["W", 1.12, 9.17, 6.381]]}, "atoms_between_A": [["W", 1.12, 15.119, 0.693], ["W", 1.12, 12.39, 0.924], ["W", 1.12, 9.663, 1.143], ["W", 1.12, 6.925, 1.363], ["W", 1.12, 4.179, 1.592], ["W", 1.12, 1.434, 1.825], ["W", -1.12, 14.305, 2.066], ["W", -1.12, 11.584, 2.3], ["W", -1.12, 8.86, 2.509], ["W", 3.361, 6.122, 2.724], ["W", 3.361, 3.37, 2.945], ["W", 3.361, 0.621, 3.19], ["W", 1.12, 13.502, 3.442], ["W", 1.12, 10.791, 3.67], ["W", 1.12, 8.069, 3.866], ["W", 1.12, 5.318, 4.073], ["W", 1.12, 2.553, 4.307], ["W", -1.12, 15.412, 4.57], ["W", -1.12, 12.701, 4.835], ["W", -1.12, 9.998, 5.047], ["W", 3.361, 7.268, 5.224], ["W", 3.361, 4.508, 5.42], ["W", 3.361, 1.738, 5.661], ["W", 1.12, 14.601, 5.959], ["W", 1.12, 11.912, 6.222], ["W", 1.12, 9.206, 6.402], ["W", 1.12, 6.469, 6.556], ["W", 1.12, 3.687, 6.761], ["W", 1.12, 0.907, 7.039], ["W", -1.12, 13.808, 7.396], ["W", -1.12, 11.124, 7.609], ["W", -1.12, 8.408, 7.751], ["W", 3.361, 5.657, 7.883], ["W", 3.361, 2.869, 8.091], ["W", 3.361, 0.096, 8.433], ["W", 1.12, 13.032, 8.808], ["W", 1.12, 10.335, 8.971], ["W", 1.12, 7.601, 9.069], ["W", 1.12, 4.847, 9.176], ["W", 1.12, 2.035, 9.422], ["W", -1.12, 14.92, 10.027], ["W", -1.12, 12.244, 10.237], ["W", -1.12, 9.507, 10.322], ["W", 3.361, 6.762, 10.385], ["W", 3.361, 4.001, 10.485], ["W", 3.361, 1.167, 10.756], ["W", 1.12, 14.16, 11.48], ["W", 1.12, 11.413, 11.581], ["W", 1.12, 8.662, 11.614], ["W", 1.12, 5.91, 11.646], ["W", 1.12, 3.163, 11.701], ["W", 3.361, 2.281, 12.989], ["W", 3.361, 5.035, 12.989], ["W", 3.361, 7.753, 12.989], ["W", -1.12, 10.525, 12.989], ["W", -1.12, 13.327, 12.989], ["W", 1.12, 0.416, 12.989], ["W", 1.12, 3.163, 14.277], ["W", 1.12, 5.91, 14.332], ["W", 1.12, 8.662, 14.365], ["W", 1.12, 11.413, 14.398], ["W", 1.12, 14.16, 14.498], ["W", 3.361, 1.167, 15.222], ["W", 3.361, 4.001, 15.493], ["W", 3.361, 6.762, 15.593], ["W", -1.12, 9.507, 15.656], ["W", -1.12, 12.244, 15.741], ["W", -1.12, 14.92, 15.951], ["W", 1.12, 2.035, 16.556], ["W", 1.12, 4.847, 16.802], ["W", 1.12, 7.601, 16.909], ["W", 1.12, 10.335, 17.007], ["W", 1.12, 13.032, 17.17], ["W", 3.361, 0.096, 17.545], ["W", 3.361, 2.869, 17.887], ["W", 3.361, 5.657, 18.095], ["W", -1.12, 8.408, 18.227], ["W", -1.12, 11.124, 18.369], ["W", -1.12, 13.808, 18.583], ["W", 1.12, 0.907, 18.939], ["W", 1.12, 3.687, 19.218], ["W", 1.12, 6.469, 19.422], ["W", 1.12, 9.206, 19.576], ["W", 1.12, 11.912, 19.756], ["W", 1.12, 14.601, 20.019], ["W", 3.361, 1.738, 20.318], ["W", 3.361, 4.508, 20.558], ["W", 3.361, 7.268, 20.754], ["W", -1.12, 9.998, 20.931], ["W", -1.12, 12.701, 21.144], ["W", -1.12, 15.412, 21.408], ["W", 1.12, 2.553, 21.671], ["W", 1.12, 5.318, 21.906], ["W", 1.12, 8.069, 22.112], ["W", 1.12, 10.791, 22.308], ["W", 1.12, 13.502, 22.536], ["W", 3.361, 0.621, 22.788], ["W", 3.361, 3.37, 23.033], ["W", 3.361, 6.122, 23.255], ["W", -1.12, 8.86, 23.469], ["W", -1.12, 11.584, 23.678], ["W", -1.12, 14.305, 23.913], ["W", 1.12, 1.434, 24.154], ["W", 1.12, 4.179, 24.387], ["W", 1.12, 6.925, 24.615], ["W", 1.12, 9.663, 24.835], ["W", 1.12, 12.39, 25.054], ["W", 1.12, 15.119, 25.285]], "upper_crystal": {"fills_the_heights_above_A": 25.399, "vectors_A": [[4.4816, 0.0, 0.0], [2.2408, 15.6055, 0.0], [0.0, 2.735, 0.2275]], "atoms_A": [["W", 1.12, 6.435, 19.37]]}}, "run_times": ["r²SCAN relaxation between two leads, in our DFT code (170 atoms): 23 s on one H100.", "r²SCAN transmission in our DFT code (240 atoms): 254 s on one H100.", "PBEsol transmission in our DFT code (240 atoms): 258 s on one H100.", "LAK transmission in our DFT code (240 atoms): 275 s on one H100.", "PBEsol+SOC transmission in our DFT code (240 atoms): 1,282 s on one H100."]}